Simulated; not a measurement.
{"formula": "Na4CuTeO6", "space_group": "C2/c", "property": "band gap", "method": {"name": "HSE06, without phonons or spin–orbit coupling, but for the values that name the coupling", "program": "dft", "known_error": "In our tests on nine magnetic oxides of copper, HSE06's gap was always wider than the measured one, by 1.4 eV on average."}, "notes": ["The least direct gap is taken within one spin.", "Excitations within a partly filled d shell can absorb light far below this gap.", "That is with the moments along c, and is only an estimate, since a magnet's band edges may be other states in the two methods.", "Coordinates of k are in the reciprocal axes of the conventional cell.", "The remaining notes are on the crystal's structure and ground state.", "r²SCAN can choose the wrong magnetic order, or give one to a crystal that really has none."], "caution": "The crystal's structure or ground state is in some doubt; see the notes after the results.", "structure": {"cell": {"a": 5.649, "b": 9.914, "c": 10.456, "beta": 104.81}, "sites": [["Na", "4e", 0, 0.2233, 0.25], ["Na", "4e", 0, 0.5633, 0.25], ["Na", "8f", 0.2432, 0.413, 0.5009], ["Cu", "4c", 0.25, 0.25, 0], ["Te", "4e", 0, 0.8944, 0.25], ["O", "8f", 0.0736, 0.2467, 0.6296], ["O", "8f", 0.1077, 0.029, 0.1501], ["O", "8f", 0.1713, 0.3794, 0.1261]], "relaxed_in": "r²SCAN", "starting_structure": "a calculated one from the Open Quantum Materials Database"}, "values": {"band_gap_eV": 3.72, "gap_type": "indirect", "valence_top_at": "zone-boundary point k = (0.5, 0.5, −0.5)", "conduction_bottom_at": "Γ", "least_direct_gap_eV": 3.77, "least_direct_gap_at": "Γ", "band_gap_with_spin_orbit_eV": 3.72, "sizes_of_the_largest_moments_within_atomic_spheres_μB": {"Cu": 0.71}}, "ground_state": {"method": "r²SCAN", "program": "dft", "energy_above_hull_meV_per_atom": 0, "band_gap_eV": 1.58, "band_gap_with_spin_orbit_eV": 1.58, "magnetic_order": "ferromagnetic", "kind_of_order_is_decided_in_this_method": false}, "notes_on_the_results": {"notes": ["Both edges belong to the majority spin.", "Spin–orbit coupling doesn't change the gap in r²SCAN on this structure, and so is taken not to change HSE06's.", "The remaining notes are on the crystal's structure and ground state.", "The magnetic order is undecided, since the lowest states are too close to rank with confidence.", "The gap depends on the order: in r²SCAN and on the same k-points, another state, with opposed spins and no net moment, has a gap that is 0.13 eV wider."]}, "run_times": {"this_property": ["HSE06 single point with band energies (24 atoms, 30 k-points, bands at 7 k-points, spin-polarised): 52 s on 16 vCPUs (AMD EPYC)."]}}